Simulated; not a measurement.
{"material": "amorphous TiO₂", "defect": "Cl in place of O", "method": "These results are calculated by density functional theory, in the hybrid HSE06 unless a key names another functional. The film is modelled by 6 periodic cells, with no surface, which were chosen from 8 for a low energy and a wide gap. First the learned potential PET-MAD-S 1.6 quenched them from the melt at about 50 K/ps, with springs to keep hot anions from pairing. r²SCAN then aged each by keeping whichever of over 100 local disturbances lowered it, and r²SCAN+rVV10 relaxed it to zero stress. Plain r²SCAN then relaxed its atoms once more. Each site is a random O atom of a cell. The film only relaxes about the defect, and isn't melted or annealed with it, so an impurity that was there during growth may be bonded otherwise. Our plane-wave PAW DFT code relaxed each charge at fixed volume and spin, first in r²SCAN (500 eV) from distorted starts and from the neighbouring charges' structures, and then in HSE06 (450 eV) from the best of those, at Γ. Spin–orbit coupling and zero-point motion are left out. Charged cells have Kumagai and Oba's correction, and vertical levels that of Gake et al., both in our own code, with the film's dielectric constants from perturbation theory in r²SCAN, at Γ in one to three of its cells.", "known_error": "In our tests, mostly on vacancies, H and main-group guests in oxides and nitrides, a site's thermodynamic level in HSE06 moved by 0.05 eV in VASP at the same structures (root mean square), by 0.2 in a cell four times as large, and by 0.2 with 60% more starts, which moved a mean of six sites by 0.1. Most hardly moved, and a few by 1 eV or more. Those starts moved HSE06's vertical levels by 0.4 eV, and formation energies in both HSE06 and r²SCAN by 0.2, apart from two sites in Si₃N₄. Where we compared them, HSE06's gaps of such cells lay from about 1.5 eV under measured ones (SiO₂ and AlN) to about 1 over (Nb₂O₅), so whether a level near an edge is in a real film's gap isn't settled.", "check_against_measurements": "In HSE06, eleven vertical levels in amorphous oxides were 0.9 eV from measured absorption, photoemission and detrapping energies (root mean square), which misses our bar of 0.6, though an absorption also has the attraction that these leave out. The error in a change was 1.2 eV, against 2.1 for predicting none. HSE06's thermodynamic levels in two silicate glasses failed against redox potentials in melts: under 80% of pairs were in order, and changes were worse than predicting none. A melt compensates each charge and these cells don't, and the errors follow the defect's charge, by about 1 eV for each unit.", "definitions": "A level is the Fermi level at which two relaxed charges are equal in energy, whatever barrier lies between them. A vertical level keeps the atoms of its first charge, and has no attraction between electron and hole. Each method's edges are its own highest filled and lowest empty levels of the same cell with nothing added. They can be tail states, and they and the film's own traps can lie on the miscoordinated atoms that a fast quench leaves. U is the level at which a charge gains an electron less that at which it loses one. It is given only at sites where every carrier is on or beside the defect, so its mean needn't be the difference of the mean levels. A carrier counts as spread if under about half of it lies in a sphere of 15 atoms' volume. So small a cell can't hold a shallow, hydrogen-like state. A state with no unpaired electron is spin-restricted. Each method has its own state of each charge, which is the lowest that it found, except that one with a spread carrier has to be 0.7 eV lower to count, and one with a carrier trapped elsewhere 0.5 eV. Charges that weren't tried can be lower, as the film itself can trap further carriers. A bond is any contact within 0.45 Å of the covalent radii's sum that no third atom bridges at over 80°. Formation energies have the Fermi level at the method's own valence edge, and exchange atoms with Cl₂ molecules and O₂ molecules. They leave out what the glass itself gained, where undoing the defect shows a gain. An atom's spin or share is that in its Voronoi cell.", "charges_tried": ["+1", "0", "−1"], "site": "3 of 6", "place_angstrom": [5.49, 11.17, 4.68], "bonds_of_the_O_that_was_there_in_r2scan": "Ti at 1.85, Ti at 2.01, Ti at 2.04 Å", "the_host_cells_atoms_by_number_of_bonds_in_r2scan": {"O": {"2": 15, "3": 51, "4": 6}, "Ti": {"5": 11, "6": 23, "7": 2}}, "structure_before_relaxing_made_from_the_r2scan_host": {"lattice_angstrom": [[10.487, 0.106, 0.014], [0.114, 10.981, 0.241], [0.017, 0.239, 10.713]], "positions_angstrom": {"O1": [6.76, 10.45, 10.22], "O2": [5.53, 4.83, 2.28], "O3": [4.77, 5.55, 10.15], "O4": [4.25, 8.07, 8.54], "O5": [6.57, 1.28, 1.33], "O6": [2.35, 3.66, 6.35], "O7": [2.44, 10.53, 4.53], "O8": [7.01, 5.62, 9.1], "O9": [0.89, 9.74, 0.11], "O10": [2.96, 9.18, 2.09], "O11": [5.14, 6.14, 7.32], "O12": [2.54, 11.28, 7.85], "O13": [1.26, 11.02, 2.43], "O14": [10.51, 5.24, 1.99], "O15": [5.25, 8.4, 5.93], "O16": [8.03, 5.24, 6.68], "O17": [10.33, 3.77, 10.89], "O18": [1.51, 1.32, -0.18], "O19": [10.34, 4.93, 7.31], "O20": [3.52, 6.74, 1.22], "O21": [10.3, 7.32, 6.8], "O22": [0.78, 2.41, 7.95], "O23": [7.03, 9.34, 4.1], "O24": [3.74, 6.77, 4.85], "O25": [6.07, 3.58, 7.82], "O26": [4.7, 3.18, 0.64], "O27": [0.74, 2.7, 3.22], "O28": [9.84, 6.08, 9.46], "O29": [2.83, 9.12, 6.83], "O30": [0.33, 7.08, 0.6], "O31": [8.21, 10.33, 1.95], "O32": [8.21, 3.77, 2.57], "O33": [4.35, 1.87, 6.59], "O34": [9.52, 1.55, 1.7], "O35": [2.28, 6.34, 6.64], "O36": [9.49, 0.78, 10.05], "O37": [1.32, 7.17, 3.48], "O38": [3.7, 0.89, 0.93], "O39": [1.83, 5.41, 9.43], "O40": [3.73, 10.24, 10.18], "O41": [3.15, 4.97, 3.31], "O42": [10.23, 10.97, 6.58], "O43": [1.46, 1.49, 5.5], "O44": [0.58, 9.13, 5.17], "O45": [6.75, 1.93, 5.93], "O46": [3.51, 2.12, 3.72], "O47": [2.32, 4.02, 0.86], "O48": [6.95, 8.31, 8.52], "O49": [8.75, 9.08, 10.48], "O50": [0.47, 4.95, 4.96], "O51": [6.54, 6.06, 4.81], "O52": [5.69, 9.83, 1.75], "O53": [7.14, 3.56, 0.11], "O54": [5.52, 7.39, 3.0], "O55": [8.14, 7.61, 2.1], "O56": [1.34, 7.93, 8.83], "O57": [5.59, 1.83, 9.49], "O58": [9.43, 2.62, 5.8], "O59": [5.1, 4.12, 5.14], "O60": [5.88, 7.73, 0.26], "O61": [5.42, 10.62, 7.65], "O62": [3.34, 3.02, 9.01], "O63": [6.24, 2.22, 3.41], "O64": [7.73, 0.83, 7.91], "O65": [9.6, 9.26, 8.29], "O66": [8.37, 7.79, 5.57], "O67": [8.86, 3.25, 8.81], "O68": [8.22, 0.63, 4.18], "O69": [10.38, 9.05, 2.5], "O70": [9.11, 6.4, 3.88], "O71": [7.87, 10.01, 6.6], "Ti72": [10.1, 7.09, 2.41], "Ti73": [6.88, 0.27, 3.06], "Ti74": [0.61, 5.41, 10.81], "Ti75": [2.98, 2.71, 10.76], "Ti76": [8.49, 1.1, 5.98], "Ti77": [5.48, 0.38, 0.22], "Ti78": [4.95, 5.67, 3.89], "Ti79": [7.42, 7.51, 3.91], "Ti80": [9.43, 6.11, 5.74], "Ti81": [3.8, 7.49, 6.71], "Ti82": [4.58, 8.16, 1.65], "Ti83": [1.9, 1.37, 3.67], "Ti84": [1.07, 6.27, 8.04], "Ti85": [3.83, 9.94, 8.34], "Ti86": [7.85, 9.9, 8.75], "Ti87": [0.51, 3.39, 6.18], "Ti88": [2.47, 10.56, 0.81], "Ti89": [1.44, 9.22, 3.44], "Ti90": [6.04, 1.59, 7.64], "Ti91": [1.59, 10.61, 6.23], "Ti92": [5.01, 2.14, 4.78], "Ti93": [0.11, 8.61, 9.93], "Ti94": [6.15, 4.94, 6.49], "Ti95": [5.8, 7.1, 9.22], "Ti96": [2.7, 2.28, 7.46], "Ti97": [3.92, 4.97, 1.14], "Ti98": [9.79, -0.08, 1.13], "Ti99": [6.17, 9.84, 5.77], "Ti100": [9.58, 9.05, 6.4], "Ti101": [9.91, 3.35, 2.09], "Ti102": [5.78, 3.96, 9.72], "Ti103": [6.61, 3.27, 1.87], "Ti104": [2.11, 5.84, 4.5], "Ti105": [8.69, 4.97, 8.52], "Ti106": [7.34, 8.94, 0.95], "Ti107": [10.29, 2.3, 9.58], "Cl108": [5.49, 11.17, 4.68]}}, "gap_in_hse06_ev": 4.27, "gap_in_r2scan_ev": 3.01, "levels": [{"charges": "+1/0", "above_valence_edge_in_hse06_ev": 4.08, "below_conduction_edge_in_hse06_ev": 0.18, "above_valence_edge_in_r2scan_ev": 3.38, "notes_on_hse06": ["Here the spin changes on the atoms beside the Cl, and hardly on the Cl itself."]}, {"charges": "0/−1", "above_valence_edge_in_hse06_ev": 3.34, "below_conduction_edge_in_hse06_ev": 0.93, "above_valence_edge_in_r2scan_ev": 2.62, "notes_on_hse06": ["Here a carrier lies mainly on the film's atoms beyond the defect's first neighbours at charge −1, in a trap that the film has anyway or that the defect made."]}, {"charges": "+1/−1", "above_valence_edge_in_hse06_ev": 3.71, "below_conduction_edge_in_hse06_ev": 0.56, "above_valence_edge_in_r2scan_ev": 3.0, "notes_on_hse06": ["Here a carrier lies mainly on the film's atoms beyond the defect's first neighbours at charge −1, in a trap that the film has anyway or that the defect made."]}], "vertical_levels": [{"from_charge": "0", "to_charge": "+1", "above_valence_edge_in_hse06_ev": 2.66, "below_conduction_edge_in_hse06_ev": 1.61}], "states_in_hse06": [{"charge": "+1", "unpaired_electrons": 0, "lowest_of_the_charges_tried_at_fermi_levels": "below 3.71 eV", "formation_energy_in_hse06_ev": -1.13, "formation_energy_in_r2scan_ev": -0.54, "correction_included_in_hse06_ev": 0.09, "bonds_of_the_added_Cl": "Ti at 2.39, Ti at 2.46 Å", "other_minima": [{"uncorrected_energy_over_this_in_hse06_ev": 0.41, "unpaired_electrons": 0}], "unpaired_electrons_tried_in_either_method": [0], "starts": {"HSE06": 2, "r²SCAN": 8}, "largest_force_ev_per_angstrom": 0.007, "relaxed_positions_of_atoms_that_moved_over_0.15_angstrom": {"O1": [6.96, 10.45, 10.15], "O14": [10.35, 5.24, 1.99], "O23": [7.27, 9.3, 3.87], "O30": [0.49, 7.06, 0.66], "O32": [8.18, 3.57, 2.55], "O34": [9.62, 1.51, 1.34], "O36": [9.5, 0.67, 9.79], "O48": [6.96, 8.08, 8.39], "O49": [9.01, 9.22, 10.64], "O52": [5.77, 9.76, 1.61], "O61": [5.42, 10.56, 7.8], "O64": [7.79, 1.14, 7.91], "O65": [9.73, 9.3, 8.39], "O66": [8.11, 7.93, 5.85], "O70": [9.16, 6.69, 4.05], "O71": [7.99, 10.2, 6.8], "Ti73": [6.99, 0.17, 3.03], "Ti86": [8.46, 10.59, 9.04], "Ti93": [0.26, 8.55, 9.97], "Ti95": [5.7, 7.0, 9.32], "Ti98": [9.88, -0.22, 1.06], "Ti99": [6.66, 8.9, 6.87], "Cl108": [5.15, 10.81, 4.59]}}, {"charge": "0", "unpaired_electrons": 1, "carriers": "on or beside the defect", "formation_energy_in_hse06_ev": 2.96, "formation_energy_in_r2scan_ev": 2.84, "bonds_of_the_added_Cl": "Ti at 2.30, Ti at 2.55, Ti at 2.59 Å", "atoms_with_most_spin": [{"atom": "Ti73", "spin": 0.83, "from_the_added_atom_angstrom": 2.6, "bonds": "O at 2.00, O at 2.00, O at 2.04, O at 2.07, O at 2.19, O at 2.25, Cl at 2.55 Å"}], "other_minima": [{"uncorrected_energy_over_this_in_hse06_ev": -0.49, "unpaired_electrons": 1, "carriers": "some trapped elsewhere in the film"}], "unpaired_electrons_tried_in_either_method": [1], "starts": {"HSE06": 2, "r²SCAN": 12}, "largest_force_ev_per_angstrom": 0.022, "relaxed_positions_of_atoms_that_moved_over_0.15_angstrom": {"O6": [2.26, 3.63, 6.46], "O7": [2.18, 10.62, 4.4], "O9": [0.96, 9.66, -0.01], "O13": [1.14, 10.94, 2.24], "O14": [10.32, 5.17, 1.91], "O15": [5.5, 8.3, 6.11], "O17": [10.39, 3.85, 10.74], "O20": [3.59, 6.71, 1.41], "O24": [3.75, 6.95, 4.84], "O27": [0.53, 2.58, 3.0], "O30": [0.48, 7.02, 0.65], "O32": [8.12, 3.47, 2.48], "O34": [9.6, 1.54, 0.97], "O36": [9.42, 0.51, 9.65], "O41": [3.11, 4.98, 3.6], "O43": [1.31, 1.54, 5.45], "O45": [6.58, 1.68, 5.81], "O46": [3.34, 2.25, 3.8], "O48": [7.1, 8.42, 8.71], "O49": [8.95, 9.19, 10.65], "O63": [6.01, 2.14, 3.38], "O71": [7.96, 10.04, 6.73], "Ti73": [6.82, 0.16, 2.91], "Ti76": [8.47, 1.08, 5.81], "Ti83": [1.77, 1.45, 3.67], "Ti86": [8.18, 10.24, 8.87], "Ti92": [4.89, 2.37, 4.81], "Ti93": [0.2, 8.46, 9.91], "Ti95": [5.95, 7.24, 9.18], "Ti97": [4.01, 4.99, 1.01], "Ti98": [9.78, -0.29, 0.86], "Ti99": [6.3, 9.76, 5.93], "Ti101": [9.79, 3.25, 1.85], "Ti103": [6.45, 3.16, 1.85], "Ti104": [2.09, 5.91, 4.65], "Ti107": [10.15, 2.2, 9.62], "Cl108": [4.81, 10.82, 4.53]}}, {"charge": "−1", "unpaired_electrons": 2, "carriers": "some trapped elsewhere in the film", "lowest_of_the_charges_tried_at_fermi_levels": "above 3.71 eV", "formation_energy_in_hse06_ev": 6.29, "formation_energy_in_r2scan_ev": 5.47, "correction_included_in_hse06_ev": -0.02, "bonds_of_the_added_Cl": "Ti at 2.40, Ti at 2.50 Å", "atoms_with_most_spin": [{"atom": "Ti91", "spin": 0.75, "from_the_added_atom_angstrom": 4.0, "bonds": "O at 1.94, O at 2.00, O at 2.04, O at 2.08, O at 2.09, O at 2.10 Å"}, {"atom": "Ti94", "spin": 0.75, "from_the_added_atom_angstrom": 5.8, "bonds": "O at 1.84, O at 1.98, O at 1.99, O at 2.02, O at 2.05 Å"}], "other_minima": [{"uncorrected_energy_over_this_in_hse06_ev": 0.32, "unpaired_electrons": 2}, {"uncorrected_energy_over_this_in_hse06_ev": 0.61, "unpaired_electrons": 2, "carriers": "on or beside the defect"}], "unpaired_electrons_tried_in_either_method": [0, 2], "starts": {"HSE06": 5, "r²SCAN": 17}, "largest_force_ev_per_angstrom": 0.03, "relaxed_positions_of_atoms_that_moved_over_0.15_angstrom": {"O1": [6.94, 10.42, 10.07], "O4": [4.56, 8.26, 8.44], "O7": [2.25, 10.59, 4.52], "O8": [6.98, 5.46, 9.14], "O11": [4.96, 6.1, 7.48], "O15": [5.45, 8.32, 6.03], "O23": [7.25, 9.29, 3.81], "O27": [0.55, 2.65, 3.21], "O30": [0.49, 7.05, 0.63], "O32": [8.17, 3.6, 2.59], "O34": [9.58, 1.53, 1.35], "O36": [9.47, 0.7, 9.8], "O38": [3.76, 0.83, 0.81], "O40": [3.58, 10.02, 10.26], "O42": [10.0, 11.07, 6.51], "O43": [1.35, 1.61, 5.58], "O44": [0.42, 9.14, 5.15], "O45": [6.58, 1.84, 5.85], "O46": [3.35, 2.19, 3.75], "O48": [7.07, 7.9, 8.44], "O49": [8.96, 9.16, 10.56], "O52": [5.75, 9.75, 1.55], "O56": [1.51, 7.9, 8.87], "O58": [9.31, 2.76, 5.81], "O61": [5.23, 10.69, 7.92], "O63": [6.08, 2.12, 3.37], "O64": [7.77, 1.17, 7.85], "O65": [9.85, 9.41, 8.39], "O71": [7.82, 10.0, 7.04], "Ti73": [6.98, 0.13, 3.03], "Ti76": [8.43, 1.24, 5.92], "Ti83": [1.78, 1.41, 3.78], "Ti85": [3.61, 9.97, 8.42], "Ti86": [8.47, 10.6, 8.99], "Ti90": [5.91, 1.7, 7.58], "Ti91": [1.47, 10.55, 6.3], "Ti93": [0.26, 8.57, 9.95], "Ti95": [5.75, 6.91, 9.28], "Ti99": [6.24, 9.1, 7.37], "Ti106": [7.42, 8.86, 0.83], "Cl108": [5.11, 10.78, 4.57]}}]}